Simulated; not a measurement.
{"formula": "CsAgHfTe3", "space_group": "P2_1/m", "property": "point defect", "of": {"defect": "Cs on Ag's site"}, "method": {"name": "HSE06 supercell at one k-point, with the atoms held where r²SCAN+rVV10 left them after a search in PBEsol, and corrected for its size", "program": "VASP 6.6.1, with our DFT code for the band gap and the permittivities, and pydefect 0.10.1 for the correction"}, "notes": ["An electron that might trap itself beside it wasn't sought. Only the nearest neighbours are listed, so longer bonds may be left out.", "The remaining notes are on the crystal's structure and ground state.", "r²SCAN+rVV10 puts Cu's and Ag's filled d levels too high, so such a compound's gap is typically 0.6 to 1.1 eV too narrow, and can close.", "With spin–orbit coupling a gap in r²SCAN+rVV10 is usually too narrow, so it needn't be nearer the real one than the gap without."], "caution": "Some of these results are doubtful; see the notes after them.", "structure": {"cell": {"a": 9.495, "b": 4.231, "c": 10.968, "beta": 113.51}, "sites": [["Cs", "2e", 0.2496, 0.25, 0.2774], ["Ag", "2e", 0.0723, 0.25, 0.6004], ["Hf", "2e", 0.6935, 0.25, 0.1632], ["Te", "2e", 0.1119, 0.25, 0.8663], ["Te", "2e", 0.5338, 0.25, 0.8705], ["Te", "2e", 0.7472, 0.25, 0.4348]], "relaxed_in": "r²SCAN+rVV10", "starting_structure": "a calculated one, made by putting other elements into a structure from the Materials Project or the Crystallography Open Database and relaxing it with the learned potential PET-OMat"}, "values": {"host_band_gap_eV": 0.77, "stable_charges": [0], "transition_levels": []}, "ground_state": {"method": "r²SCAN+rVV10", "program": "our DFT code", "energy_above_hull_meV_per_atom": 0, "magnetic_order": "none"}, "notes_on_the_results": {"notes": ["Charges from +2 to −2 were calculated, in a supercell of 48 atoms whose images lie 11.3 Å apart. There, at one mean-value k-point, away from Γ, VASP relaxed 18 defect structures with PBEsol, and then, with r²SCAN+rVV10, the best at each charge that the defect held. A relaxation stops, often at its first step in the second functional, once it is predicted to gain under 4 meV more in the first or 8 meV in the second, and that gain is counted. One that runs out of steps may have up to 50 meV left. The size correction (after Kumagai and Oba) uses a static permittivity of 8 to 24 by axis, from our DFT code's perturbation theory with r²SCAN. That functional gives this crystal a direct gap of only 0.49 eV, so the permittivity is a rough one, from a coarse k-mesh that avoids the points of high symmetry.", "VASP then ran HSE06 on three of the defect's structures and on the perfect cell, with the atoms held. Those are the states that were stable in r²SCAN or might become so, and the hybrid hasn't tested any other charge. The valence-band top is the perfect cell's highest level, moved by r²SCAN's step from its k-point to the true top, and the gap of 0.8 eV is HSE06's by our DFT code. These values leave out spin–orbit coupling, which narrows the ground state's gap by 0.13 eV.", "The defect is neutral at every Fermi level, with no level found in the gap. No positive state was found to be stable in the gap (though the crossing (+2/0) lies only 0.09 eV inside the valence band). No negative state was found to be stable in the gap.", "Counting from the valence-band top, the study from r²SCAN+rVV10's energies, in the same gap, has no level in the gap.", "At a charge of 0, it has 2 Ag at 3.22 Å, 6 Te at 3.42 to 3.92 Å, 1 Cs at 3.73 Å and 2 Hf at 4.06 to 4.19 Å, where Ag had 4 Te at 2.79 to 2.89 Å, 2 Ag at 2.97 Å and 2 Hf at 3.40 Å (of which 1 Hf is now 4.25 Å away), and lies 1.1 Å off the site, and 2 Ag atoms have moved 1.4 to 1.6 Å off their sites."], "on_the_method": {"known_error": "This sort of defect wasn't checked systematically, but donors' levels deeper than 0.1 eV were 0.3 eV from measured ones on average, and anion vacancies' 0.5 eV."}}, "run_times": {"this_property": ["Our DFT code, r²SCAN single point (12 atoms, 24 k-points): 13 s on 4 vCPUs (Intel Xeon).", "Our DFT code, r²SCAN single point (12 atoms, 120 k-points): 12 s on 16 vCPUs (Intel Xeon).", "Our DFT code, r²SCAN single point with band energies (12 atoms, 60 k-points, bands at 118 k-points): 37 s on 16 vCPUs (Intel Xeon).", "Our DFT code, r²SCAN single point with band energies, 2 runs (12 atoms): 26 s (48 k-points, bands at 4 k-points) and 41 s (60 k-points, bands at 21 k-points) on 4 vCPUs (Intel Xeon).", "Our DFT code, HSE06 single point, 2 runs (12 atoms, 48 k-points): 2.1 to 2.3 min each on 32 vCPUs (Intel Xeon).", "Our DFT code, r²SCAN DFPT permittivity and Born charges with their ground state (12 atoms, 30 k-points): 3.0 min on 16 vCPUs (AMD EPYC).", "Our DFT code, r²SCAN DFPT Γ-point phonons with their ground state (12 atoms, 30 k-points): 29 min on 16 vCPUs (Intel Xeon).", "pydefect, finite-size charge corrections, 19 runs: 2 to 4 s each on 4 vCPUs (Intel Xeon), summing to 43 s.", "Its runs, timed or not, include those on the perfect crystal, and the semilocal search for the defect's structures."]}}